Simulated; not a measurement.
{"formula": "InTe", "space_group": "Fm-3m", "property": "core-level binding energy in X-ray photoemission", "of": {"line": "Te 3d5/2"}, "method": {"name": "HSE06 without the valence electrons' spin–orbit coupling, with a core electron lifted to the Fermi level on one atom in a supercell of 32 atoms, and the valence electrons relaxed (ΔSCF)", "program": "dft", "known_error": "In our tests without moments, this calculation in HSE06 put 15 measured lines of elements past Ti too low by 0.4 to 2.8 eV, so only differences between one element's crystals should be set against measurements."}, "notes": ["The energies are the calculation's own, with no measured line to set their scale. In the supercell, the DFT code's search for a lower state of the electrons was off. Satellites, vibrations and surfaces are left out.", "The remaining notes are on the crystal's structure and ground state.", "The measured crystal that matches it was made under high pressure, and may be only metastable at normal pressure.", "A real form can lie above another if it is made at high pressure or temperature. DFT can also misrank two forms, as r²SCAN puts rutile above anatase, and hcp Co above bcc."], "caution": "The crystal's structure or ground state is in some doubt; see the notes after the results.", "values": {"binding_energy_from_the_fermi_level_eV": 569.76, "counted_from": "the Fermi level"}, "structure": {"cell": {"a": 6.19}, "sites": [["In", "4a", 0, 0, 0], ["Te", "4b", 0.5, 0.5, 0.5]], "relaxed_in": "r²SCAN+rVV10", "starting_structure": "a measured one from the Crystallography Open Database"}, "ground_state": {"method": "r²SCAN+rVV10", "program": "dft", "energy_above_hull_meV_per_atom": 48, "magnetic_order": "none"}, "notes_on_the_results": {"notes": ["The same calculation in plain r²SCAN gives 572.44 eV. Part of that difference is the core's own, and alike in all of the element's crystals.", "The energies include +0.11 eV, by which a finer search of the k-points moves their zero in the ground state's own functional.", "The remaining notes are on the crystal's structure and ground state.", "The crystal lies 48 meV per atom above another structure of this formula, one built by analogy with a form of InSe, in space group R3m."]}, "run_times": {"this_property": ["HSE06 single point (2 atoms, 432 k-points): 15 s on 16 vCPUs (Intel Xeon).", "HSE06 ΔSCF core-level binding energy from a ground state and a spin-polarised core-hole run (32 atoms, 3×3×3 k-mesh): 3.9 min on 32 vCPUs (AMD EPYC).", "r²SCAN+rVV10 single point (2 atoms, 432 k-points): 8 s on 4 vCPUs (Intel Xeon).", "r²SCAN single point (2 atoms, 432 k-points): 6 s on 4 vCPUs (Intel Xeon).", "r²SCAN ΔSCF core-level binding energy from a ground state and a spin-polarised core-hole run (32 atoms, 3×3×3 k-mesh): 22 s on 16 vCPUs (AMD EPYC).", "Together these used 2.3 vCPU-hours."]}}